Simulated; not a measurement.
{"formula": "Mn2RuIr6", "space_group": "P-1", "property": "magnetic ground state among collinear orders", "method": {"name": "r²SCAN", "program": "dft", "known_error": "On metals of V to Ni other than oxides and halides in our tests, it told rightly whether a magnet has a net moment or is an antiferromagnet in 82 of 96, made strong magnets' net moments 14% too large on average, and gave moments to 13 of 22 that have no magnetic order. Its competing phases and elements may have used any of our builds. Put on one zero, their energies agreed within 0.13 meV per atom in nine of ten, but about one magnetic run in fifty ended in another state."}, "notes": ["The moments are spins alone, and a site's is that within a sphere whose radius is about 0.4 of its atom's shortest bond.", "A label such as Ir2 counts that element's sites, in the structure's order.", "The values with spin–orbit coupling rest on a further run, with no atom moved and the spins started along c. All the others leave it out.", "Plain r²SCAN's moments in the antiferromagnetic metals that we tested were about right where the measured ones are large, but 1 to 2 μB too high where those are about 2 μB or less. Plain r²SCAN also gives moments, small or large, to many metals that have no magnetic order."], "caution": "Some of these results are doubtful; see the notes after them.", "values": {"magnetic_order": "antiferromagnetic", "kind_of_order_is_decided_in_this_method": true, "net_moment_μB_per_formula_unit": 0.0, "site_moments_μB": {"Mn": [3.42, -3.42], "Ru": [0.03, -0.03], "Ir2": [0.08, -0.08], "Ir3": [0.13, -0.13]}, "with_spin_orbit": {"sizes_of_spin_moments_μB": {"Mn": 3.41}}, "without_it_on_the_same_k_points": {"sizes_of_spin_moments_μB": {"Mn": 3.42}}, "list_of_orders": [{"order": "the ground state's order (spins opposed in all of the Mn–Mn pairs at 2.78 Å, none at 3.80 Å, none at 4.62 Å, 5/7 at 4.70 Å and none at 4.71 Å)", "energy_meV_per_magnetic_atom": -53}, {"order": "spins opposed in all of the Mn–Mn pairs at 2.78 Å, all at 3.80 Å, all at 4.62 Å, 4/7 at 4.70 Å and none at 4.71 Å", "energy_meV_per_magnetic_atom": -51}, {"order": "spins opposed in all of the Mn–Mn pairs at 2.78 Å, all at 3.80 Å, all at 4.62 Å, 1/7 at 4.70 Å and all at 4.71 Å", "energy_meV_per_magnetic_atom": -41}, {"order": "spins opposed in all of the Mn–Mn pairs at 2.78 Å, none at 3.80 Å, all at 4.62 Å, 4/7 at 4.70 Å and all at 4.71 Å", "energy_meV_per_magnetic_atom": -38}, {"order": "parallel spins", "energy_meV_per_magnetic_atom": 0}]}, "structure": {"cell": {"a": 4.686, "b": 4.685, "c": 6.754, "alpha": 83.44, "beta": 76.39, "gamma": 60.29}, "sites": [["Mn", "2i", 0.4395, 0.6748, 0.6666], ["Ru", "1a", 0, 0, 0], ["Ir", "2i", 0.1132, 0.3366, 0.6671], ["Ir", "2i", 0.2242, 1.0013, 0.335], ["Ir", "2i", 0.3347, 0.3336, 0.9965]], "relaxed_in": "r²SCAN", "starting_structure": "a calculated one from the Alexandria database"}, "ground_state": {"method": "r²SCAN", "program": "dft", "energy_above_hull_meV_per_atom": 84}, "notes_on_the_results": {"notes": ["By their coarse meshes of k-points, the list's energies can be several meV off.", "Spins are opposed in all of the Mn–Mn pairs at 2.72 Å and in none at 3.77 Å. The spins form alternating (−1 1 1) layers, 2.1 Å apart.", "This is the lowest state found from 17 collinear starts. The list's distances and energies, per Mn, are from rougher runs with fewer k-points, on the structure relaxed from parallel spins. With the two compared states relaxed and with the full k-points, this state lies 63 meV per Mn below parallel spins. The list leaves out further states, from −35 up."]}}